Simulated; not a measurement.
{"step": "SiH4* → SiH3* + H*", "covered_by": "Si*, 10 in the cell, or 9.9 a nm²", "face": "Rh(111)", "about": "Part of a network of reactions for the thermal atomic layer deposition of Rh on itself. The slab was cut from the crystal at rev-vdW-DF2's lattice (a = 3.811 Å), and is 6.6 Å thick, with its lowest 50% of atoms held. In rev-vdW-DF2's tests of this slab with Cl, CO and an adatom, a finer k-mesh than the energies' moved an energy of adsorption by up to 0.01 eV (0.6%), a wider cell (where the site was the same) by 0.04 eV (2.1%), and more held layers by 0.06 eV (3.0%), where the percentages are of those energies' mean size. The clean slab has no moment in rev-vdW-DF2, but r²SCAN+rVV10 has a magnetic state that is 3 meV an atom lower, which isn't used.", "method": "Plane-wave PAW DFT in our DFT code. rev-vdW-DF2 made the structures and vibrations, from starts that learned potentials proposed, and r²SCAN+rVV10, optB88-vdW and RPBE are single points on those structures. optB88-vdW is close kin to rev-vdW-DF2, so their agreement shows little. RPBE has no dispersion, so it binds large fragments too weakly, to the slab and to each other. A star marks what is adsorbed. Energies are electronic, with no zero-point energy unless they say so. PET-MAD ran with D3 dispersion. The slab is Rh64, with its lowest 32 atoms held, in a cell of 1.01 nm² by 25 Å, with a dipole correction. Its k-mesh is 2×2 shifted for structures and 3×3 shifted for energies, which are extrapolated from a Gaussian smearing of 0.2 eV. Each energy had a search for lower electronic states. rev-vdW-DF2's also tested for a magnet, and the other methods have spin only where it found one. In a bond or a structure the slab's atoms are marked (s) and the layer's (l), and z is from the slab's highest atom under the layer alone. Atoms count as bonded within 1.22 times the sum of their covalent radii plus 0.1 Å, and hollows of different stacking aren't told apart. Wavenumbers are with the slab held still, so by the reduced mass the stretch of a bond to one of its atoms is too low, by up to about half where that atom is much the lighter. The layer is held still too, so the stretch of a heavy atom's bond to one of its light atoms can be several times too low. The layer serves as the surface. Its atoms stay near their places in the lowest arrangement found in which all touch the slab, and none of the slab's moves by over about 1.8 Å. Each energy is taken against that layer alone. Whatever the equation names is added to the whole layer. Whether such a layer would form, or last at a process's temperature, isn't tested here. Each reactant and product is at its lowest found, in a cell of its own with the whole layer. But SiH4* was sought by landing the free molecule, so a lower form may lie behind a barrier. A path may pass through such a form, and the values still count from the given one.", "the_layer_alone_in_rev-vdW-DF2": {"copies_by_their_bonds": {"Si to 3 Rh": 10}, "contacts_of_bonding_length_between_copies": {"Si–Si": 10}}, "search": "The learned potential PET-MAD began 18 scans and 40 guesses with the bonds half made, and refined the lowest. DFT tried 3 of its lowest paths, and a lower one may exist. Moves between sites are taken to be faster than the step.", "known_errors": ["Against 15 barriers of small molecules on Ru, Rh, Ir and NiAl, derived from measurements (three are those of functionals that match molecular beams, one of them RPBE), the mean absolute error was 0.41 eV (46% of the mean size) in rev-vdW-DF2, 0.50 (55%) in r²SCAN+rVV10, 0.35 (39%) in optB88-vdW and 0.16 (18%) in RPBE. On average rev-vdW-DF2 put the 7 from the gas 0.56 eV (77%) too low, the 5 splittings on the surface 0.29 eV (31%) too low and the 3 recombinations 0.28 eV (22%) too high. In rev-vdW-DF2, 29 differences between them of over 0.2 eV (0.87 on average) were 58% off, and 86% had the right sign. So rev-vdW-DF2 missed our pass mark (0.2 eV and 25%, with differences under 50% off and 85% right in sign). RPBE met it. Trends between faces are barely tested. No measured case had a halogen, a precursor or a large ligand, or was on Mo or a silicide.", "That check is of clean faces. Among spectators only two values were checked, water's binding among O on Ru and CO's barrier to burning among O on Rh (with 0.44 of a layer, against the measured 0.5), and the mean absolute error was 0.18 eV (20% of the mean size) in rev-vdW-DF2, 0.33 (37%) in r²SCAN+rVV10, 0.18 (21%) in optB88-vdW and 0.27 (30%) in RPBE. These are too few for a pass.", "A lower arrangement may exist. A fragment that is no step's reactant has seldom had such a start.", "Of 161 random states and tops on covered faces, a search twice as long from another seed found one lower by over 0.1 eV for 29 (18%), by 1.12 eV at most, and only a higher one for 25. It found one for 1 of the 2 that had none.", "In 14 random cases with no spin in the narrower cells, VASP's r²SCAN+rVV10 gave the saddles' heights over their two ends within 0.008 eV of this program's on average (1.0% of their mean size), and 0.04 eV at worst."], "outcome": "The top is a saddle that was converged on DFT's forces, with a negative curvature along its mode. DFT relaxations from its two sides gave the structures before and after it. Those could stop at 0.05 eV/Å, so either may be a shelf and no true minimum.", "top_above_the_reactants_eV": {"covered": {"rev-vdW-DF2": 0.33, "r²SCAN+rVV10": 0.23, "optB88-vdW": 0.41, "RPBE": 0.36, "range": "0.18 eV, 54% of their mean size (0.18 eV without RPBE)"}}, "top_above_the_free_molecule_eV": {"covered": {"rev-vdW-DF2": 0.1, "r²SCAN+rVV10": -0.02, "optB88-vdW": 0.13, "RPBE": 0.49, "range": "0.51 eV, 276% of their mean size (0.15 eV without RPBE)", "signs": "too near zero to tell"}}, "top_above_the_products_eV": {"covered": {"rev-vdW-DF2": 1.36, "r²SCAN+rVV10": 1.58, "optB88-vdW": 1.37, "RPBE": 1.3, "range": "0.28 eV, 20% of their mean size (0.22 eV without RPBE)"}}, "reaction_energy_eV": {"covered": {"rev-vdW-DF2": -1.03, "r²SCAN+rVV10": -1.36, "optB88-vdW": -0.96, "RPBE": -0.94, "range": "0.42 eV, 39% of their mean size (0.40 eV without RPBE)", "signs": "agree"}}, "rates": {"about": "By transition-state theory, at kT/h over the highest in free energy of the top and the two sides, with no tunnelling, diffusion or count of equivalent paths. Where two fragments meet, a constant is per site, and is to be multiplied by both coverages. The adsorbate's atoms vibrate harmonically on a rigid slab, with imaginary modes and those under 50 cm⁻¹ raised to that, which understates the entropy of what is loosely bound. They leave out the layer's own vibrations and the entropy of its arrangements.", "°C": [200, 300, 400], "forward": {"rev-vdW-DF2_zero_point_change_to_the_top_eV": -0.08, "rev-vdW-DF2_prefactor_over_the_top_at_300_°C_per_s": "2.5e+11", "log10_rate_constant_per_s": {"rev-vdW-DF2": [8.7, 9.2, 9.5], "r²SCAN+rVV10": [9.8, 10.1, 10.3], "optB88-vdW": [7.8, 8.4, 8.9], "RPBE": [8.4, 8.9, 9.3], "range": [2.0, 1.7, 1.4], "range_without_RPBE": [2.0, 1.7, 1.4]}}, "backward": {"rev-vdW-DF2_zero_point_change_to_the_top_eV": -0.08, "rev-vdW-DF2_prefactor_over_the_top_at_300_°C_per_s": "8.8e+12", "log10_rate_constant_per_s": {"rev-vdW-DF2": [-0.8, 1.6, 3.4], "r²SCAN+rVV10": [-3.1, -0.3, 1.7], "optB88-vdW": [-0.9, 1.6, 3.3], "RPBE": [-0.1, 2.2, 3.8], "range": [3.0, 2.5, 2.1], "range_without_RPBE": [2.3, 1.9, 1.7]}}, "from_the_gas": {"about": "Of an ideal gas that is trapped at every collision, and then either leaves or takes this step, on 15 sites a nm².", "collisions_per_site_and_s_at_10_Pa": [14000.0, 13000.0, 12000.0], "log10_chance_per_collision": {"rev-vdW-DF2": [-2.9, -2.6, -2.4], "r²SCAN+rVV10": [-1.6, -1.6, -1.6], "optB88-vdW": [-3.2, -2.9, -2.6], "RPBE": [-7.0, -6.1, -5.4], "range": [5.4, 4.5, 3.8], "range_without_RPBE": [1.6, 1.3, 1.0]}}}, "in_rev-vdW-DF2": {"apart": {"SiH4*": "no bond to the slab", "H*": "H to 1 Si", "SiH3*": "Si to 1 Si"}, "along_the_path": {"before": {"eV_against_the_top_on_the_structures_mesh": -0.31, "parting_Si1–H5_Å": 1.5, "bonded": "no bond to the slab"}, "top": {"eV_against_the_top_on_the_structures_mesh": 0.0, "parting_Si1–H5_Å": 1.67, "bonded": "Si to 1 Si; H to 1 Si"}, "after": {"eV_against_the_top_on_the_structures_mesh": -1.24, "parting_Si1–H5_Å": 3.23, "bonded": "Si to 1 Si; H to 1 Si"}}, "at_the_top": {"bonds_to_the_slab_Å": {"Si1–Si(l)": [2.81], "H5–Si(l)": [1.8]}, "own_bonds_Å": {"Si1–H2": 1.49, "Si1–H3": 1.5, "Si1–H4": 1.5, "Si1–H5": 1.67}, "bader_charge_e": -0.12, "bader_charges_e": {"Si1": 2.33, "H2": -0.64, "H3": -0.63, "H4": -0.64, "H5": -0.54}, "work_function_eV": {"the_layer_alone": 5.16, "with_it": 4.99}, "wavenumbers_cm-1": "305i 49 107 125 301 355 590 721 814 865 940 1198 2086 2119 2164", "structure_Å": "Si1 0.00 0.00 4.35; H2 -1.22 0.67 4.89; H3 0.40 -1.07 5.33; H4 1.18 0.91 4.26; H5 -0.30 -1.18 3.22; Si(l) -0.57 1.01 1.79; Si(l) -0.60 -2.17 1.75"}}, "notes": ["SiH4* is taken as it lands from the gas, with no full bond from its Si to the slab. A form with one may be much lower, and may be the one in which it lands on another face.", "In RPBE the reactant lies above the free molecule at this structure, so barriers and rates from that state mean little there."], "run_times": ["a search for a fragment's layers with the learned potential PET-MAD (84 atoms): 1,274 s on 16 vCPUs (AMD EPYC).", "anneals by molecular dynamics, and relaxations with a learned potential, and not DFT (74 atoms): 108 s on one shared H100.", "relaxations with a learned potential, and not DFT (74 atoms): 1 s on one shared H100.", "rev-vdW-DF2 relaxation of a slab in our DFT code, 4 runs (74 atoms): 38 to 57 s each on 16 vCPUs (AMD EPYC).", "rev-vdW-DF2 single point on a slab in our DFT code, with a search for lower electronic states, 4 runs (74 to 79 atoms): 53 to 460 s each on 16 vCPUs (AMD EPYC, Intel Xeon).", "a search for a fragment's poses with the learned potential PET-MAD (79 atoms): 304 s on 16 vCPUs (Intel Xeon).", "a search for a step's saddles with the learned potential PET-MAD (79 atoms): 1,423 s on 16 vCPUs (AMD EPYC).", "rev-vdW-DF2 search for a saddle and its ends in our DFT code, with the learned potential PET-MAD choosing the steps (79 atoms): 967 s on 16 vCPUs (AMD EPYC).", "r²SCAN+rVV10 single point on a slab in our DFT code, with a search for lower electronic states, 2 runs (74 to 79 atoms): 197 to 290 s each on 16 vCPUs (Intel Xeon).", "optB88-vdW single point on a slab in our DFT code, with a search for lower electronic states, 2 runs (74 to 79 atoms): 47 to 72 s each on 16 vCPUs (AMD EPYC, Intel Xeon).", "RPBE single point on a slab in our DFT code, with a search for lower electronic states, 2 runs (74 to 79 atoms): 48 to 170 s each on 16 vCPUs (AMD EPYC, Intel Xeon).", "rev-vdW-DF2 force constants of an adsorbate by finite differences in our DFT code (79 atoms): 2,467 s on 16 vCPUs (Intel Xeon)."]}